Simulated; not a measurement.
{"material": "amorphous Al₀.₉Ti₀.₁O₁.₁₃N₀.₂₈ on GaN", "family": "amorphous insulators on GaN and silicon carbide", "design": {"channel": "GaN", "host": "Al", "guest": "Ti", "share": 0.1, "nitrogen": 0.2}, "what": "one periodic stack of amorphous Al₀.₉Ti₀.₁O₁.₁₃N₀.₂₈ and GaN(0001), with two interfaces", "formula": "Al49Ga120Ti5H18N137O67", "method": "Quenched from the melt with the learned potential PET-MAD, and partly relaxed in r²SCAN with the channel's inner planes held. The barriers use this stack's line-up, HSE06 edges for the channel, and dielectric-dependent PBE0 edges for the vibrating glass. The channel is two mirrored halves, whose backs are capped with hydrogen and face each other across a gap.", "check_against_measurements": {"summary": "Barriers for holes were compared with 18 photoemission values from three groups, mostly of simple oxides on GaN. A change of insulator within one group's values was 0.63 eV off, against 1.03 eV for predicting no change, but among the metal oxides alone it was hardly better than predicting no change. Barriers for electrons failed the same check (1.6 eV off, no better than no change), and oxynitrides, the interface's own dipole and the other properties are unchecked.", "properties": {"barrier for holes": {"bar": "missed, with an error in a change of 0.63 eV, where 0.5 was allowed and predicting no change gives 1.03", "least_change_taken_as_resolved": "0.65 eV"}}, "failed": {"barrier for electrons": "an error in a change of 1.63 eV, against a bar of 0.50 and 1.60 for predicting no change"}}, "known_limit": "Against 12 measured cases on GaN and SiC, ten of this method's conduction edges were within about 0.8 eV, as often high as low. MgO's was about 3 eV too low, and that of an oxide of Al and Ti 1.5 eV too high. So a change in the barrier for electrons between insulators was no better than predicting none.", "caveats": ["By our own rule, a cell is partly crystallised if its cations' strongest Bragg peak is over half a perfect crystal's. Glassy ones have 0.15 to 0.4 of it, and some lie between.", "The hybrid's gaps of these glasses can miss those of real films by about 2 eV either way. Silica's is 9.9 eV against a measured 8.9 (Afanas'ev and Stesmans, 2000), and MgO's barriers on GaN are 2.3 eV for holes and 0.1 for electrons, against a measured 1.2 and 2.8 (Supardan and colleagues, 2019)."], "why_null": "On GaN, this method put the conduction edge about 3 eV too low for MgO, and 1.5 eV too high for an oxide of Al and Ti, so it gives no barrier for electrons for insulators like those.", "against_photoemission": "This very pair wasn't compared. In the check's Al₂O₃ on GaN, the insulator's conduction edge over the channel's valence edge is 0.13 eV above the median of 3 series of measurements (whose values span 0.8 eV), and the barrier for holes is within 0.1 eV of the median of 2 series of measurements (whose values span 0.8 eV). Nitrogen moves the valence edge, and this design may miss by another amount.", "quench_ps": 13.8, "partly_crystallised": false, "strongest_bragg_peak_of_the_cations": 0.286, "barriers_ev": {"electrons": null, "holes": 0.598}, "r2scan_gap_at_one_k_point_ev": 0.625, "largest_force_left_ev_angstrom": 0.045, "structure_from_learned_potential": {"lattice_angstrom": [[9.567, 5.524, 0.0], [-9.567, 5.524, 0.0], [0.0, 0.0, 45.845]], "sites_fractional": [["Ga", 0.0038, 0.5081, 0.608], ["Ga", 0.1725, 0.841, 0.61], ["Ga", 0.0033, 0.0052, 0.611], ["Ga", 0.1679, 0.3375, 0.6112], ["Ga", 0.3375, 0.6748, 0.6101], ["Ga", 0.3375, 0.1749, 0.611], ["Ga", 0.5034, 0.5086, 0.6155], ["Ga", 0.6681, 0.8398, 0.6115], ["Ga", 0.5066, 0.007, 0.6132], ["Ga", 0.6695, 0.3397, 0.6116], ["Ga", 0.84, 0.6725, 0.6116], ["Ga", 0.8345, 0.1688, 0.6096], ["N", 0.1705, 0.674, 0.5965], ["N", 0.3405, 0.008, 0.5975], ["N", 0.1687, 0.1719, 0.5972], ["N", 0.337, 0.5033, 0.599], ["N", 0.5064, 0.8424, 0.5967], ["N", 0.5049, 0.3446, 0.5985], ["N", 0.6699, 0.6715, 0.6002], ["N", 0.8358, 0.0025, 0.5971], ["N", 0.6697, 0.1738, 0.5976], ["N", 0.8344, 0.5051, 0.597], ["N", 0.003, 0.8384, 0.5972], ["N", 0.0019, 0.3375, 0.5974], ["Ga", 0.1678, 0.6683, 0.5543], ["Ga", 0.3351, 0.0013, 0.5552], ["Ga", 0.167, 0.167, 0.555], ["Ga", 0.3346, 0.5001, 0.5558], ["Ga", 0.5013, 0.8354, 0.5549], ["Ga", 0.5007, 0.3353, 0.5557], ["Ga", 0.6664, 0.6667, 0.5561], ["Ga", 0.8334, 0.9997, 0.5548], ["Ga", 0.6661, 0.167, 0.5552], ["Ga", 0.8325, 0.5003, 0.5547], ["Ga", 0.0003, 0.8338, 0.5549], ["Ga", 0.0004, 0.3333, 0.5547], ["N", 0.0, 0.5, 0.5414], ["N", 0.1667, 0.8333, 0.5414], ["N", 0.0, 0.0, 0.5414], ["N", 0.1667, 0.3333, 0.5414], ["N", 0.3333, 0.6667, 0.5414], ["N", 0.3333, 0.1667, 0.5414], ["N", 0.5, 0.5, 0.5414], ["N", 0.6667, 0.8333, 0.5414], ["N", 0.5, 0.0, 0.5414], ["N", 0.6667, 0.3333, 0.5414], ["N", 0.8333, 0.6667, 0.5414], ["N", 0.8333, 0.1667, 0.5414], ["Ga", 0.0, 0.5, 0.4987], ["Ga", 0.1667, 0.8333, 0.4987], ["Ga", 0.0, 0.0, 0.4987], ["Ga", 0.1667, 0.3333, 0.4987], ["Ga", 0.3333, 0.6667, 0.4987], ["Ga", 0.3333, 0.1667, 0.4987], ["Ga", 0.5, 0.5, 0.4987], ["Ga", 0.6667, 0.8333, 0.4987], ["Ga", 0.5, 0.0, 0.4987], ["Ga", 0.6667, 0.3333, 0.4987], ["Ga", 0.8333, 0.6667, 0.4987], ["Ga", 0.8333, 0.1667, 0.4987], ["N", 0.1667, 0.6667, 0.4847], ["N", 0.3333, 1.0, 0.4847], ["N", 0.1667, 0.1667, 0.4847], ["N", 0.3333, 0.5, 0.4847], ["N", 0.5, 0.8333, 0.4847], ["N", 0.5, 0.3333, 0.4847], ["N", 0.6667, 0.6667, 0.4847], ["N", 0.8333, 1.0, 0.4847], ["N", 0.6667, 0.1667, 0.4847], ["N", 0.8333, 0.5, 0.4847], ["N", 0.0, 0.8333, 0.4847], ["N", 1.0, 0.3333, 0.4847], ["Ga", 0.1667, 0.6667, 0.4421], ["Ga", 0.3333, 1.0, 0.4421], ["Ga", 0.1667, 0.1667, 0.4421], ["Ga", 0.3333, 0.5, 0.4421], ["Ga", 0.5, 0.8333, 0.4421], ["Ga", 0.5, 0.3333, 0.4421], ["Ga", 0.6667, 0.6667, 0.4421], ["Ga", 0.8333, 1.0, 0.4421], ["Ga", 0.6667, 0.1667, 0.4421], ["Ga", 0.8333, 0.5, 0.4421], ["Ga", 0.0, 0.8333, 0.4421], ["Ga", 1.0, 0.3333, 0.4421], ["N", 0.0, 0.5, 0.4281], ["N", 0.1667, 0.8333, 0.4281], ["N", 0.0, 0.0, 0.4281], ["N", 0.1667, 0.3333, 0.4281], ["N", 0.3333, 0.6667, 0.4281], ["N", 0.3333, 0.1667, 0.4281], ["N", 0.5, 0.5, 0.4281], ["N", 0.6667, 0.8333, 0.4281], ["N", 0.5, 0.0, 0.4281], ["N", 0.6667, 0.3333, 0.4281], ["N", 0.8333, 0.6667, 0.4281], ["N", 0.8333, 0.1667, 0.4281], ["Ga", 0.0, 0.5, 0.3854], ["Ga", 0.1667, 0.8333, 0.3854], ["Ga", 0.0, 0.0, 0.3854], ["Ga", 0.1667, 0.3333, 0.3854], ["Ga", 0.3333, 0.6667, 0.3854], ["Ga", 0.3333, 0.1667, 0.3854], ["Ga", 0.5, 0.5, 0.3854], ["Ga", 0.6667, 0.8333, 0.3854], ["Ga", 0.5, 0.0, 0.3854], ["Ga", 0.6667, 0.3333, 0.3854], ["Ga", 0.8333, 0.6667, 0.3854], ["Ga", 0.8333, 0.1667, 0.3854], ["N", 0.1667, 0.6667, 0.3714], ["N", 0.3333, 1.0, 0.3714], ["N", 0.1667, 0.1667, 0.3714], ["N", 0.3333, 0.5, 0.3714], ["N", 0.5, 0.8333, 0.3714], ["N", 0.5, 0.3333, 0.3714], ["N", 0.6667, 0.6667, 0.3714], ["N", 0.8333, 1.0, 0.3714], ["N", 0.6667, 0.1667, 0.3714], ["N", 0.8333, 0.5, 0.3714], ["N", 0.0, 0.8333, 0.3714], ["N", 1.0, 0.3333, 0.3714], ["H", 0.3333, 1.0, 0.3492], ["H", 0.1667, 0.1667, 0.3492], ["H", 0.3333, 0.5, 0.3492], ["H", 0.5, 0.8333, 0.3492], ["H", 0.6667, 0.6667, 0.3492], ["H", 0.6667, 0.1667, 0.3492], ["H", 0.8333, 0.5, 0.3492], ["H", 0.0, 0.8333, 0.3492], ["H", 1.0, 0.3333, 0.3492], ["Ga", 0.9982, 0.4954, 0.9984], ["Ga", 0.1575, 0.8316, 0.9994], ["Ga", 0.9915, 0.0069, 0.9985], ["Ga", 0.1484, 0.3079, 0.9999], ["Ga", 0.3266, 0.6551, 0.9945], ["Ga", 0.3335, 0.1672, 0.0039], ["Ga", 0.5005, 0.5009, 0.9993], ["Ga", 0.6805, 0.8426, 0.9978], ["Ga", 0.4936, 0.994, 0.0026], ["Ga", 0.666, 0.3326, 0.0025], ["Ga", 0.8323, 0.666, 0.9989], ["Ga", 0.8242, 0.1648, 0.9984], ["N", 0.1653, 0.6653, 0.011], ["N", 0.3266, 0.9939, 0.0146], ["N", 0.1674, 0.159, 0.0168], ["N", 0.3234, 0.4881, 0.0106], ["N", 0.4974, 0.8238, 0.0115], ["N", 0.5011, 0.3362, 0.015], ["N", 0.6661, 0.6683, 0.013], ["N", 0.8307, 0.008, 0.016], ["N", 0.6599, 0.1633, 0.015], ["N", 0.8356, 0.5012, 0.0137], ["N", 0.9945, 0.8363, 0.0128], ["N", 0.9938, 0.3302, 0.0135], ["Ga", 0.1672, 0.6664, 0.0553], ["Ga", 0.3321, 0.9988, 0.0572], ["Ga", 0.1661, 0.1657, 0.0579], ["Ga", 0.3317, 0.4984, 0.0551], ["Ga", 0.4999, 0.8306, 0.0553], ["Ga", 0.5005, 0.3344, 0.0574], ["Ga", 0.6671, 0.6677, 0.056], ["Ga", 0.8331, 0.0011, 0.0571], ["Ga", 0.667, 0.1661, 0.0572], ["Ga", 0.8346, 0.5011, 0.0565], ["Ga", 0.9993, 0.8347, 0.0559], ["Ga", 0.9987, 0.3324, 0.0562], ["N", 0.0, 0.5, 0.0706], ["N", 0.1667, 0.8333, 0.0706], ["N", 0.0, 0.0, 0.0706], ["N", 0.1667, 0.3333, 0.0706], ["N", 0.3333, 0.6667, 0.0706], ["N", 0.3333, 0.1667, 0.0706], ["N", 0.5, 0.5, 0.0706], ["N", 0.6667, 0.8333, 0.0706], ["N", 0.5, 0.0, 0.0706], ["N", 0.6667, 0.3333, 0.0706], ["N", 0.8333, 0.6667, 0.0706], ["N", 0.8333, 0.1667, 0.0706], ["Ga", 0.0, 0.5, 0.1133], ["Ga", 0.1667, 0.8333, 0.1133], ["Ga", 0.0, 0.0, 0.1133], ["Ga", 0.1667, 0.3333, 0.1133], ["Ga", 0.3333, 0.6667, 0.1133], ["Ga", 0.3333, 0.1667, 0.1133], ["Ga", 0.5, 0.5, 0.1133], ["Ga", 0.6667, 0.8333, 0.1133], ["Ga", 0.5, 0.0, 0.1133], ["Ga", 0.6667, 0.3333, 0.1133], ["Ga", 0.8333, 0.6667, 0.1133], ["Ga", 0.8333, 0.1667, 0.1133], ["N", 0.1667, 0.6667, 0.1273], ["N", 0.3333, 1.0, 0.1273], ["N", 0.1667, 0.1667, 0.1273], ["N", 0.3333, 0.5, 0.1273], ["N", 0.5, 0.8333, 0.1273], ["N", 0.5, 0.3333, 0.1273], ["N", 0.6667, 0.6667, 0.1273], ["N", 0.8333, 1.0, 0.1273], ["N", 0.6667, 0.1667, 0.1273], ["N", 0.8333, 0.5, 0.1273], ["N", 0.0, 0.8333, 0.1273], ["N", 1.0, 0.3333, 0.1273], ["Ga", 0.1667, 0.6667, 0.17], ["Ga", 0.3333, 1.0, 0.17], ["Ga", 0.1667, 0.1667, 0.17], ["Ga", 0.3333, 0.5, 0.17], ["Ga", 0.5, 0.8333, 0.17], ["Ga", 0.5, 0.3333, 0.17], ["Ga", 0.6667, 0.6667, 0.17], ["Ga", 0.8333, 1.0, 0.17], ["Ga", 0.6667, 0.1667, 0.17], ["Ga", 0.8333, 0.5, 0.17], ["Ga", 0.0, 0.8333, 0.17], ["Ga", 1.0, 0.3333, 0.17], ["N", 0.0, 0.5, 0.1839], ["N", 0.1667, 0.8333, 0.1839], ["N", 0.0, 0.0, 0.1839], ["N", 0.1667, 0.3333, 0.1839], ["N", 0.3333, 0.6667, 0.1839], ["N", 0.3333, 0.1667, 0.1839], ["N", 0.5, 0.5, 0.1839], ["N", 0.6667, 0.8333, 0.1839], ["N", 0.5, 0.0, 0.1839], ["N", 0.6667, 0.3333, 0.1839], ["N", 0.8333, 0.6667, 0.1839], ["N", 0.8333, 0.1667, 0.1839], ["Ga", 0.0, 0.5, 0.2266], ["Ga", 0.1667, 0.8333, 0.2266], ["Ga", 0.0, 0.0, 0.2266], ["Ga", 0.1667, 0.3333, 0.2266], ["Ga", 0.3333, 0.6667, 0.2266], ["Ga", 0.3333, 0.1667, 0.2266], ["Ga", 0.5, 0.5, 0.2266], ["Ga", 0.6667, 0.8333, 0.2266], ["Ga", 0.5, 0.0, 0.2266], ["Ga", 0.6667, 0.3333, 0.2266], ["Ga", 0.8333, 0.6667, 0.2266], ["Ga", 0.8333, 0.1667, 0.2266], ["N", 0.1667, 0.6667, 0.2406], ["N", 0.3333, 1.0, 0.2406], ["N", 0.1667, 0.1667, 0.2406], ["N", 0.3333, 0.5, 0.2406], ["N", 0.5, 0.8333, 0.2406], ["N", 0.5, 0.3333, 0.2406], ["N", 0.6667, 0.6667, 0.2406], ["N", 0.8333, 1.0, 0.2406], ["N", 0.6667, 0.1667, 0.2406], ["N", 0.8333, 0.5, 0.2406], ["N", 0.0, 0.8333, 0.2406], ["N", 1.0, 0.3333, 0.2406], ["H", 0.3333, 1.0, 0.2628], ["H", 0.1667, 0.1667, 0.2628], ["H", 0.3333, 0.5, 0.2628], ["H", 0.5, 0.8333, 0.2628], ["H", 0.6667, 0.6667, 0.2628], ["H", 0.6667, 0.1667, 0.2628], ["H", 0.8333, 0.5, 0.2628], ["H", 0.0, 0.8333, 0.2628], ["H", 1.0, 0.3333, 0.2628], ["O", 0.5555, 0.8, 0.9505], ["Al", 0.5023, 0.3377, 0.6687], ["O", 0.303, 0.3893, 0.8078], ["Al", 0.6226, 0.767, 0.7777], ["O", 0.1379, 0.0221, 0.7508], ["Al", 0.4777, 0.4758, 0.7885], ["O", 0.4585, 0.63, 0.7892], ["Al", 0.8187, 0.383, 0.7263], ["O", 0.5445, 0.3801, 0.8102], ["O", 0.0318, 0.6399, 0.9142], ["O", 0.6466, 0.2169, 0.7093], ["Al", 0.954, 0.9346, 0.8935], ["Al", 0.6123, 0.9859, 0.9442], ["N", 0.8864, 0.3376, 0.6899], ["Al", 0.5434, 0.6164, 0.6926], ["Al", 0.5127, 0.3347, 0.9485], ["Al", 0.6389, 0.0549, 0.8747], ["O", 0.7196, 0.8946, 0.8069], ["O", 0.4698, 0.9913, 0.9619], ["Al", 0.3084, 0.6545, 0.7957], ["O", 0.6044, 0.9772, 0.9076], ["N", 0.9626, 0.0882, 0.9085], ["Al", 0.1681, 0.1737, 0.6658], ["O", 0.8827, 0.6777, 0.6521], ["Al", 0.3267, 0.3213, 0.7234], ["Al", 0.8558, 0.2491, 0.8324], ["N", 0.6762, 0.352, 0.6541], ["Al", 0.3241, 0.6124, 0.7192], ["Al", 0.6597, 0.1649, 0.7664], ["O", 0.7123, 0.3479, 0.7611], ["O", 0.4061, 0.8446, 0.7966], ["O", 0.6263, 0.453, 0.8682], ["Al", 0.2011, 0.8189, 0.9003], ["N", 0.4803, 0.0775, 0.7566], ["O", 0.3592, 0.6957, 0.6482], ["Al", 0.981, 0.3229, 0.766], ["N", 0.81, 0.8937, 0.9621], ["O", 0.8154, 0.1388, 0.65], ["O", 0.8186, 0.1434, 0.8636], ["O", 0.4938, 0.2872, 0.9128], ["Al", 0.4218, 0.6947, 0.9243], ["O", 0.0715, 0.614, 0.8567], ["Al", 0.4656, 0.344, 0.8472], ["O", 0.795, 0.3821, 0.9076], ["O", 0.7029, 0.6838, 0.7087], ["O", 0.1081, 0.1087, 0.8032], ["O", 0.1764, 0.8778, 0.65], ["Al", 0.5855, 0.5934, 0.875], ["Al", 0.9082, 0.0808, 0.9455], ["Al", 0.8515, 0.5079, 0.6678], ["O", 0.5548, 0.9196, 0.8481], ["O", 0.277, 0.8761, 0.863], ["Al", 0.1278, 0.1341, 0.8431], ["O", 0.9718, 0.9685, 0.854], ["Al", 0.0148, 0.8493, 0.6662], ["O", 0.0006, 0.5153, 0.6483], ["Al", 0.6883, 0.356, 0.8009], ["O", 0.1547, 0.8594, 0.9582], ["Al", 0.9754, 0.7525, 0.9325], ["O", 0.8396, 0.5255, 0.8063], ["O", 0.9705, 0.3563, 0.8035], ["Al", 0.4149, 0.8927, 0.7584], ["O", 0.4783, 0.7406, 0.6984], ["O", 0.5195, 0.5054, 0.6584], ["O", 0.9831, 0.4603, 0.9574], ["O", 0.3319, 0.9894, 0.9127], ["Al", 0.7686, 0.0064, 0.7393], ["O", 0.5424, 0.6456, 0.9085], ["O", 0.6671, 0.6261, 0.7759], ["O", 0.8927, 0.9653, 0.7539], ["N", 0.3063, 0.1706, 0.8525], ["Al", 0.9915, 0.5249, 0.8225], ["O", 0.3712, 0.3353, 0.7606], ["N", 0.0974, 0.2802, 0.8519], ["O", 0.5379, 0.5013, 0.9595], ["Al", 0.1819, 0.9208, 0.7266], ["O", 0.1052, 0.2789, 0.7569], ["Al", 0.1294, 0.5504, 0.9291], ["O", 0.3853, 0.4937, 0.7121], ["Ti", 0.374, 0.073, 0.8743], ["O", 0.9385, 0.6843, 0.7542], ["Al", 0.6329, 0.3257, 0.8901], ["O", 0.2812, 0.6038, 0.9536], ["Al", 0.0139, 0.9677, 0.7798], ["Al", 0.0143, 0.0249, 0.7219], ["Al", 0.0979, 0.6402, 0.7582], ["Al", 0.3412, 0.0159, 0.6655], ["O", 0.0729, 0.8774, 0.9034], ["Al", 0.8227, 0.8535, 0.8324], ["Al", 0.261, 0.4348, 0.8423], ["O", 0.3626, 0.1767, 0.9632], ["Ti", 0.0616, 0.4199, 0.674], ["Al", 0.8346, 0.001, 0.6663], ["N", 0.9992, 0.0054, 0.653], ["O", 0.818, 0.1832, 0.7499], ["O", 0.9845, 0.4633, 0.7463], ["O", 0.8347, 0.5327, 0.7054], ["N", 0.3265, 0.0158, 0.7032], ["N", 0.687, 0.1728, 0.8072], ["N", 0.338, 0.1854, 0.6523], ["Al", 0.2594, 0.7047, 0.861], ["O", 0.2755, 0.6295, 0.7546], ["O", 0.6678, 0.8582, 0.6532], ["Al", 0.8118, 0.3285, 0.9442], ["O", 0.2887, 0.6064, 0.8344], ["Ti", 0.5885, 0.9649, 0.812], ["O", 0.6676, 0.3332, 0.9615], ["O", 0.2247, 0.8134, 0.7467], ["O", 0.8238, 0.7688, 0.911], ["O", 0.7034, 0.7212, 0.8524], ["Al", 0.952, 0.4865, 0.8841], ["Al", 0.9898, 0.2307, 0.8851], ["N", 0.5623, 0.1676, 0.8674], ["N", 0.2805, 0.6905, 0.9012], ["Al", 0.212, 0.2612, 0.7819], ["Ti", 0.6992, 0.7236, 0.9415], ["O", 0.1433, 0.3159, 0.6525], ["O", 0.868, 0.396, 0.85], ["O", 0.8558, 0.0263, 0.7042], ["O", 0.4222, 0.4756, 0.8576], ["N", 0.7848, 0.1492, 0.9556], ["O", 0.838, 0.6616, 0.9581], ["O", 0.4659, 0.3061, 0.7068], ["O", 0.1255, 0.6302, 0.7961], ["O", 0.1645, 0.1877, 0.7046], ["Al", 0.4942, 0.8362, 0.6658], ["Al", 0.8581, 0.6939, 0.7199], ["Ti", 0.7075, 0.2085, 0.6726], ["Al", 0.8349, 0.6555, 0.7856], ["N", 0.0104, 0.8597, 0.7056], ["Al", 0.471, 0.1519, 0.7227], ["O", 0.1733, 0.5494, 0.6981], ["O", 0.9163, 0.8218, 0.8026], ["N", 0.5954, 0.8933, 0.7547], ["Al", 0.3267, 0.0108, 0.9496], ["N", 0.507, 0.01, 0.6554], ["O", 0.0489, 0.1663, 0.9704], ["O", 0.0383, 0.4027, 0.9022]]}, "structure_after_r2scan": {"lattice_angstrom": [[9.567, 5.524, 0.0], [-9.567, 5.524, 0.0], [0.0, 0.0, 45.845]], "sites_fractional": [["Ga", 0.0022, 0.5046, 0.6094], ["Ga", 0.1703, 0.8374, 0.6102], ["Ga", 0.0021, 0.0019, 0.6117], ["Ga", 0.1668, 0.3341, 0.612], ["Ga", 0.3359, 0.6713, 0.6105], ["Ga", 0.3357, 0.1711, 0.6116], ["Ga", 0.5021, 0.504, 0.6158], ["Ga", 0.6674, 0.8365, 0.6117], ["Ga", 0.5054, 0.0031, 0.6135], ["Ga", 0.6683, 0.336, 0.6124], ["Ga", 0.8385, 0.6698, 0.6117], ["Ga", 0.8335, 0.1649, 0.6102], ["N", 0.1681, 0.67, 0.597], ["N", 0.339, 0.0046, 0.5977], ["N", 0.1674, 0.1691, 0.5976], ["N", 0.3359, 0.5001, 0.5993], ["N", 0.5052, 0.8387, 0.5969], ["N", 0.5037, 0.3407, 0.5988], ["N", 0.6682, 0.668, 0.6002], ["N", 0.8351, 0.9995, 0.5972], ["N", 0.6693, 0.1708, 0.5979], ["N", 0.8335, 0.5022, 0.5975], ["N", 0.0015, 0.8357, 0.5973], ["N", 0.0011, 0.335, 0.5981], ["Ga", 0.1672, 0.6676, 0.5547], ["Ga", 0.3349, 0.001, 0.5554], ["Ga", 0.1668, 0.1668, 0.5553], ["Ga", 0.3343, 0.4996, 0.556], ["Ga", 0.5011, 0.835, 0.5551], ["Ga", 0.5006, 0.3349, 0.556], ["Ga", 0.6662, 0.6663, 0.5562], ["Ga", 0.8335, 0.9994, 0.555], ["Ga", 0.6661, 0.1668, 0.5555], ["Ga", 0.8326, 0.5, 0.555], ["Ga", 0.0001, 0.8338, 0.555], ["Ga", 0.0004, 0.3332, 0.5551], ["N", 0.0, 0.5, 0.5414], ["N", 0.1667, 0.8333, 0.5414], ["N", 0.0, 0.0, 0.5414], ["N", 0.1667, 0.3333, 0.5414], ["N", 0.3333, 0.6667, 0.5414], ["N", 0.3333, 0.1667, 0.5414], ["N", 0.5, 0.5, 0.5414], ["N", 0.6667, 0.8333, 0.5414], ["N", 0.5, 0.0, 0.5414], ["N", 0.6667, 0.3333, 0.5414], ["N", 0.8333, 0.6667, 0.5414], ["N", 0.8333, 0.1667, 0.5414], ["Ga", 0.0, 0.5, 0.4987], ["Ga", 0.1667, 0.8333, 0.4987], ["Ga", 0.0, 0.0, 0.4987], ["Ga", 0.1667, 0.3333, 0.4987], ["Ga", 0.3333, 0.6667, 0.4987], ["Ga", 0.3333, 0.1667, 0.4987], ["Ga", 0.5, 0.5, 0.4987], ["Ga", 0.6667, 0.8333, 0.4987], ["Ga", 0.5, 0.0, 0.4987], ["Ga", 0.6667, 0.3333, 0.4987], ["Ga", 0.8333, 0.6667, 0.4987], ["Ga", 0.8333, 0.1667, 0.4987], ["N", 0.1667, 0.6667, 0.4847], ["N", 0.3333, 1.0, 0.4847], ["N", 0.1667, 0.1667, 0.4847], ["N", 0.3333, 0.5, 0.4847], ["N", 0.5, 0.8333, 0.4847], ["N", 0.5, 0.3333, 0.4847], ["N", 0.6667, 0.6667, 0.4847], ["N", 0.8333, 1.0, 0.4847], ["N", 0.6667, 0.1667, 0.4847], ["N", 0.8333, 0.5, 0.4847], ["N", 0.0, 0.8333, 0.4847], ["N", 1.0, 0.3333, 0.4847], ["Ga", 0.1667, 0.6667, 0.4421], ["Ga", 0.3333, 1.0, 0.4421], ["Ga", 0.1667, 0.1667, 0.4421], ["Ga", 0.3333, 0.5, 0.4421], ["Ga", 0.5, 0.8333, 0.4421], ["Ga", 0.5, 0.3333, 0.4421], ["Ga", 0.6667, 0.6667, 0.4421], ["Ga", 0.8333, 1.0, 0.4421], ["Ga", 0.6667, 0.1667, 0.4421], ["Ga", 0.8333, 0.5, 0.4421], ["Ga", 0.0, 0.8333, 0.4421], ["Ga", 1.0, 0.3333, 0.4421], ["N", 0.0, 0.5, 0.4281], ["N", 0.1667, 0.8333, 0.4281], ["N", 0.0, 0.0, 0.4281], ["N", 0.1667, 0.3333, 0.4281], ["N", 0.3333, 0.6667, 0.4281], ["N", 0.3333, 0.1667, 0.4281], ["N", 0.5, 0.5, 0.4281], ["N", 0.6667, 0.8333, 0.4281], ["N", 0.5, 0.0, 0.4281], ["N", 0.6667, 0.3333, 0.4281], ["N", 0.8333, 0.6667, 0.4281], ["N", 0.8333, 0.1667, 0.4281], ["Ga", 0.0, 0.5, 0.3854], ["Ga", 0.1667, 0.8333, 0.3854], ["Ga", 0.0, 0.0, 0.3854], ["Ga", 0.1667, 0.3333, 0.3854], ["Ga", 0.3333, 0.6667, 0.3854], ["Ga", 0.3333, 0.1667, 0.3854], ["Ga", 0.5, 0.5, 0.3854], ["Ga", 0.6667, 0.8333, 0.3854], ["Ga", 0.5, 0.0, 0.3854], ["Ga", 0.6667, 0.3333, 0.3854], ["Ga", 0.8333, 0.6667, 0.3854], ["Ga", 0.8333, 0.1667, 0.3854], ["N", 0.1667, 0.6667, 0.3714], ["N", 0.3333, 1.0, 0.3714], ["N", 0.1667, 0.1667, 0.3714], ["N", 0.3333, 0.5, 0.3714], ["N", 0.5, 0.8333, 0.3714], ["N", 0.5, 0.3333, 0.3714], ["N", 0.6667, 0.6667, 0.3714], ["N", 0.8333, 1.0, 0.3714], ["N", 0.6667, 0.1667, 0.3714], ["N", 0.8333, 0.5, 0.3714], ["N", 0.0, 0.8333, 0.3714], ["N", 1.0, 0.3333, 0.3714], ["H", 0.3333, 1.0, 0.3492], ["H", 0.1667, 0.1667, 0.3492], ["H", 0.3333, 0.5, 0.3492], ["H", 0.5, 0.8333, 0.3492], ["H", 0.6667, 0.6667, 0.3492], ["H", 0.6667, 0.1667, 0.3492], ["H", 0.8333, 0.5, 0.3492], ["H", 0.0, 0.8333, 0.3492], ["H", 1.0, 0.3333, 0.3492], ["Ga", 0.0004, 0.4951, 0.9988], ["Ga", 0.1591, 0.8317, 1.0], ["Ga", 0.9881, 0.0017, 0.9978], ["Ga", 0.149, 0.3075, 0.0001], ["Ga", 0.3288, 0.6566, 0.9946], ["Ga", 0.3336, 0.1662, 0.0039], ["Ga", 0.5014, 0.4999, 0.9997], ["Ga", 0.6778, 0.8394, 0.9975], ["Ga", 0.4944, 0.9936, 0.0031], ["Ga", 0.6676, 0.332, 0.0031], ["Ga", 0.8343, 0.6647, 0.9999], ["Ga", 0.8255, 0.1636, 0.9987], ["N", 0.1666, 0.6653, 0.0114], ["N", 0.328, 0.994, 0.015], ["N", 0.1666, 0.1567, 0.0165], ["N", 0.3246, 0.4883, 0.0108], ["N", 0.4975, 0.824, 0.0123], ["N", 0.502, 0.335, 0.0153], ["N", 0.6673, 0.6676, 0.0132], ["N", 0.8295, 0.0058, 0.0159], ["N", 0.6612, 0.1625, 0.0152], ["N", 0.8371, 0.4999, 0.0142], ["N", 0.996, 0.835, 0.0135], ["N", 0.9944, 0.3291, 0.0139], ["Ga", 0.1673, 0.6664, 0.0553], ["Ga", 0.3322, 0.9989, 0.0573], ["Ga", 0.1658, 0.1652, 0.0576], ["Ga", 0.3316, 0.4983, 0.055], ["Ga", 0.4999, 0.8305, 0.0554], ["Ga", 0.5004, 0.3343, 0.0574], ["Ga", 0.6672, 0.6679, 0.056], ["Ga", 0.833, 0.0009, 0.057], ["Ga", 0.6671, 0.1659, 0.0572], ["Ga", 0.8349, 0.501, 0.0566], ["Ga", 0.9996, 0.8349, 0.056], ["Ga", 0.9987, 0.3322, 0.0563], ["N", 0.0, 0.5, 0.0706], ["N", 0.1667, 0.8333, 0.0706], ["N", 0.0, 0.0, 0.0706], ["N", 0.1667, 0.3333, 0.0706], ["N", 0.3333, 0.6667, 0.0706], ["N", 0.3333, 0.1667, 0.0706], ["N", 0.5, 0.5, 0.0706], ["N", 0.6667, 0.8333, 0.0706], ["N", 0.5, 0.0, 0.0706], ["N", 0.6667, 0.3333, 0.0706], ["N", 0.8333, 0.6667, 0.0706], ["N", 0.8333, 0.1667, 0.0706], ["Ga", 0.0, 0.5, 0.1133], ["Ga", 0.1667, 0.8333, 0.1133], ["Ga", 0.0, 0.0, 0.1133], ["Ga", 0.1667, 0.3333, 0.1133], ["Ga", 0.3333, 0.6667, 0.1133], ["Ga", 0.3333, 0.1667, 0.1133], ["Ga", 0.5, 0.5, 0.1133], ["Ga", 0.6667, 0.8333, 0.1133], ["Ga", 0.5, 0.0, 0.1133], ["Ga", 0.6667, 0.3333, 0.1133], ["Ga", 0.8333, 0.6667, 0.1133], ["Ga", 0.8333, 0.1667, 0.1133], ["N", 0.1667, 0.6667, 0.1273], ["N", 0.3333, 1.0, 0.1273], ["N", 0.1667, 0.1667, 0.1273], ["N", 0.3333, 0.5, 0.1273], ["N", 0.5, 0.8333, 0.1273], ["N", 0.5, 0.3333, 0.1273], ["N", 0.6667, 0.6667, 0.1273], ["N", 0.8333, 1.0, 0.1273], ["N", 0.6667, 0.1667, 0.1273], ["N", 0.8333, 0.5, 0.1273], ["N", 0.0, 0.8333, 0.1273], ["N", 1.0, 0.3333, 0.1273], ["Ga", 0.1667, 0.6667, 0.17], ["Ga", 0.3333, 1.0, 0.17], ["Ga", 0.1667, 0.1667, 0.17], ["Ga", 0.3333, 0.5, 0.17], ["Ga", 0.5, 0.8333, 0.17], ["Ga", 0.5, 0.3333, 0.17], ["Ga", 0.6667, 0.6667, 0.17], ["Ga", 0.8333, 1.0, 0.17], ["Ga", 0.6667, 0.1667, 0.17], ["Ga", 0.8333, 0.5, 0.17], ["Ga", 0.0, 0.8333, 0.17], ["Ga", 1.0, 0.3333, 0.17], ["N", 0.0, 0.5, 0.1839], ["N", 0.1667, 0.8333, 0.1839], ["N", 0.0, 0.0, 0.1839], ["N", 0.1667, 0.3333, 0.1839], ["N", 0.3333, 0.6667, 0.1839], ["N", 0.3333, 0.1667, 0.1839], ["N", 0.5, 0.5, 0.1839], ["N", 0.6667, 0.8333, 0.1839], ["N", 0.5, 0.0, 0.1839], ["N", 0.6667, 0.3333, 0.1839], ["N", 0.8333, 0.6667, 0.1839], ["N", 0.8333, 0.1667, 0.1839], ["Ga", 0.0, 0.5, 0.2266], ["Ga", 0.1667, 0.8333, 0.2266], ["Ga", 0.0, 0.0, 0.2266], ["Ga", 0.1667, 0.3333, 0.2266], ["Ga", 0.3333, 0.6667, 0.2266], ["Ga", 0.3333, 0.1667, 0.2266], ["Ga", 0.5, 0.5, 0.2266], ["Ga", 0.6667, 0.8333, 0.2266], ["Ga", 0.5, 0.0, 0.2266], ["Ga", 0.6667, 0.3333, 0.2266], ["Ga", 0.8333, 0.6667, 0.2266], ["Ga", 0.8333, 0.1667, 0.2266], ["N", 0.1667, 0.6667, 0.2406], ["N", 0.3333, 1.0, 0.2406], ["N", 0.1667, 0.1667, 0.2406], ["N", 0.3333, 0.5, 0.2406], ["N", 0.5, 0.8333, 0.2406], ["N", 0.5, 0.3333, 0.2406], ["N", 0.6667, 0.6667, 0.2406], ["N", 0.8333, 1.0, 0.2406], ["N", 0.6667, 0.1667, 0.2406], ["N", 0.8333, 0.5, 0.2406], ["N", 0.0, 0.8333, 0.2406], ["N", 1.0, 0.3333, 0.2406], ["H", 0.3333, 1.0, 0.2628], ["H", 0.1667, 0.1667, 0.2628], ["H", 0.3333, 0.5, 0.2628], ["H", 0.5, 0.8333, 0.2628], ["H", 0.6667, 0.6667, 0.2628], ["H", 0.6667, 0.1667, 0.2628], ["H", 0.8333, 0.5, 0.2628], ["H", 0.0, 0.8333, 0.2628], ["H", 1.0, 0.3333, 0.2628], ["O", 0.5667, 0.7993, 0.954], ["Al", 0.4992, 0.3285, 0.6695], ["O", 0.3102, 0.3801, 0.8102], ["Al", 0.6224, 0.7604, 0.7801], ["O", 0.1376, 0.0136, 0.7509], ["Al", 0.4784, 0.4702, 0.7894], ["O", 0.4585, 0.6231, 0.7919], ["Al", 0.8154, 0.3667, 0.7273], ["O", 0.5472, 0.3761, 0.8107], ["O", 0.0396, 0.6395, 0.9153], ["O", 0.6395, 0.2005, 0.7088], ["Al", 0.9611, 0.9312, 0.8938], ["Al", 0.6139, 0.9823, 0.9452], ["N", 0.8841, 0.3175, 0.6923], ["Al", 0.5395, 0.6062, 0.6925], ["Al", 0.5194, 0.3345, 0.949], ["Al", 0.6379, 0.0318, 0.8769], ["O", 0.7205, 0.8851, 0.8094], ["O", 0.4718, 0.9892, 0.9624], ["Al", 0.3083, 0.6476, 0.7963], ["O", 0.5862, 0.9357, 0.9089], ["N", 0.9642, 0.0817, 0.9091], ["Al", 0.1657, 0.1673, 0.6668], ["O", 0.8776, 0.6736, 0.6523], ["Al", 0.3261, 0.3134, 0.7242], ["Al", 0.8287, 0.233, 0.8341], ["N", 0.6742, 0.3462, 0.6551], ["Al", 0.326, 0.6087, 0.7189], ["Al", 0.647, 0.1431, 0.7664], ["O", 0.7019, 0.3297, 0.7607], ["O", 0.3986, 0.8357, 0.7984], ["O", 0.6289, 0.4457, 0.8689], ["Al", 0.2041, 0.8123, 0.9006], ["N", 0.4682, 0.0527, 0.7559], ["O", 0.3533, 0.6903, 0.6488], ["Al", 0.9747, 0.3142, 0.7684], ["N", 0.8238, 0.8945, 0.9639], ["O", 0.8159, 0.1324, 0.6504], ["O", 0.8176, 0.1319, 0.8649], ["O", 0.5012, 0.2851, 0.9138], ["Al", 0.4412, 0.7146, 0.923], ["O", 0.07, 0.6023, 0.857], ["Al", 0.4692, 0.3452, 0.8475], ["O", 0.7984, 0.3826, 0.9088], ["O", 0.6951, 0.6646, 0.7096], ["O", 0.115, 0.1035, 0.8042], ["O", 0.1715, 0.8691, 0.6501], ["Al", 0.5948, 0.5913, 0.8764], ["Al", 0.9121, 0.0794, 0.9457], ["Al", 0.8446, 0.5063, 0.6678], ["O", 0.5539, 0.9069, 0.8488], ["O", 0.276, 0.8662, 0.8629], ["Al", 0.139, 0.1312, 0.8442], ["O", 0.9814, 0.966, 0.8547], ["Al", 0.0124, 0.8429, 0.667], ["O", 0.9909, 0.5036, 0.65], ["Al", 0.6835, 0.3452, 0.7997], ["O", 0.1575, 0.862, 0.959], ["Al", 0.983, 0.7527, 0.9333], ["O", 0.8382, 0.5138, 0.8063], ["O", 0.9545, 0.3364, 0.806], ["Al", 0.4044, 0.8653, 0.7586], ["O", 0.4796, 0.7337, 0.698], ["O", 0.516, 0.4965, 0.6587], ["O", 0.9886, 0.4581, 0.9582], ["O", 0.3383, 0.982, 0.9128], ["Al", 0.7697, 1.0, 0.7412], ["O", 0.5565, 0.6511, 0.9099], ["O", 0.6644, 0.619, 0.7777], ["O", 0.898, 0.9656, 0.7555], ["N", 0.3191, 0.1684, 0.8536], ["Al", 0.9868, 0.5073, 0.8236], ["O", 0.3706, 0.3315, 0.7614], ["N", 0.113, 0.2759, 0.8549], ["O", 0.5461, 0.5007, 0.9605], ["Al", 0.1764, 0.9075, 0.7272], ["O", 0.1069, 0.282, 0.76], ["Al", 0.1396, 0.5502, 0.9291], ["O", 0.3821, 0.4848, 0.7122], ["Ti", 0.3798, 0.062, 0.8737], ["O", 0.9236, 0.6683, 0.7554], ["Al", 0.6366, 0.3188, 0.8906], ["O", 0.2907, 0.6154, 0.954], ["Al", 0.0194, 0.9635, 0.7808], ["Al", 0.0117, 0.0144, 0.7228], ["Al", 0.0702, 0.6304, 0.7603], ["Al", 0.3367, 0.0059, 0.6655], ["O", 0.0816, 0.8774, 0.9042], ["Al", 0.8304, 0.8517, 0.8337], ["Al", 0.2677, 0.4316, 0.844], ["O", 0.3673, 0.1758, 0.9636], ["Ti", 0.0566, 0.4093, 0.6753], ["Al", 0.8326, 0.9939, 0.6672], ["N", 0.9976, 0.9994, 0.6539], ["O", 0.815, 0.1768, 0.751], ["O", 0.9784, 0.4538, 0.7482], ["O", 0.8359, 0.5208, 0.7058], ["N", 0.3175, 0.9979, 0.703], ["N", 0.6717, 0.1592, 0.8079], ["N", 0.3349, 0.1775, 0.6531], ["Al", 0.2581, 0.6952, 0.8612], ["O", 0.317, 0.6615, 0.7538], ["O", 0.6664, 0.8526, 0.6534], ["Al", 0.8175, 0.3283, 0.9447], ["O", 0.2871, 0.5975, 0.8348], ["Ti", 0.5817, 0.9525, 0.8123], ["O", 0.6731, 0.3318, 0.9625], ["O", 0.2028, 0.7954, 0.7489], ["O", 0.8349, 0.7675, 0.9127], ["O", 0.721, 0.7209, 0.8554], ["Al", 0.9528, 0.4797, 0.8851], ["Al", 0.9963, 0.2261, 0.8856], ["N", 0.5701, 0.1521, 0.8714], ["N", 0.2851, 0.6854, 0.9011], ["Al", 0.2142, 0.2582, 0.7836], ["Ti", 0.7102, 0.7232, 0.9428], ["O", 0.1416, 0.3097, 0.6533], ["O", 0.8606, 0.3861, 0.8519], ["O", 0.8501, 0.0131, 0.7053], ["O", 0.4313, 0.4794, 0.8591], ["N", 0.7845, 0.1448, 0.9555], ["O", 0.8454, 0.6614, 0.9593], ["O", 0.4612, 0.292, 0.7074], ["O", 0.1212, 0.6071, 0.7956], ["O", 0.1608, 0.1802, 0.7056], ["Al", 0.4927, 0.8294, 0.6657], ["Al", 0.8516, 0.6794, 0.7204], ["Ti", 0.7069, 0.2003, 0.6731], ["Al", 0.8295, 0.6477, 0.7878], ["N", 0.0031, 0.847, 0.7066], ["Al", 0.4625, 0.132, 0.7226], ["O", 0.1673, 0.5359, 0.7], ["O", 0.9202, 0.816, 0.8035], ["N", 0.6017, 0.8934, 0.7588], ["Al", 0.3299, 0.0107, 0.9491], ["N", 0.5054, 0.0041, 0.6557], ["O", 0.0493, 0.1705, 0.9707], ["O", 0.0392, 0.3969, 0.9034]]}, "definitions": "The barrier for holes is the channel's valence edge less the insulator's, and that for electrons is the insulator's conduction edge less the channel's. By our own rule, the glass's valence edge passes over one filled level for every 20 anions, which in oxides usually puts it 0.2 to 0.7 eV under the highest, and with nitrogen can put it further. Its conduction edge passes over up to as many empty levels that are spread over fewer than ten atoms.", "run_times": ["r²SCAN and HSE06 on the channel's crystal (4 atoms): 11 s on 16 vCPUs (Intel Xeon).", "melt, quench and vibrations of the glass with PET-MAD, 6 runs (123 atoms): 1,137 to 3,068 s each on 4 vCPUs (AMD EPYC, Intel Xeon).", "r²SCAN relaxation of the glass in the DFT code, 6 runs (123 atoms): 226 to 616 s each on 16 vCPUs (Intel Xeon).", "levels of the glass in the DFT code, once with HSE06 and twice with dielectric-dependent PBE0, 6 runs (123 atoms): 211 to 908 s each on 16 vCPUs (Intel Xeon).", "melt and quench of the insulator on the channel with PET-MAD, 10 runs (306 atoms): 1,052 to 1,676 s each on 16 vCPUs (AMD EPYC, Intel Xeon).", "r²SCAN relaxation of the stack in the DFT code, 10 runs (396 atoms): 310 to 916 s each on 16 vCPUs (AMD EPYC, Intel Xeon)."]}